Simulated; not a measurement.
{"formula": "Ta3Si", "space_group": "P4_2/n", "property": "phonon spectrum", "method": {"name": "harmonic phonons by finite displacements in r²SCAN", "program": "The DFT code for the forces and phonopy 4.13 for the interpolation, with our own scripts for the force constants and sums", "known_error": "In our tests on crystals that r²SCAN makes metals without moments, the entropy at 298 K was typically 2% from the measured one and at worst 13% too low (13 crystals), the highest optical frequency at Γ, without any longitudinal shift, typically 4% and at worst 14% (14), and the zone's boundary wasn't tested."}, "notes": ["The force constants are from frozen waves at 6 distinct wavevectors, on a superlattice that is at least 10 Å across.", "The electrons are smeared by 0.15 eV, which weakens any anomaly that comes from the Fermi surface.", "The sums over the modes are given whether or not the crystal survives to each temperature, and leave out anharmonicity, thermal expansion and the electrons' part.", "The k-points can move a metal's low modes far: in our tests a denser mesh raised one by half in one metal, and made a large imaginary one real in another.", "An instability that the Fermi surface causes between the calculated wavevectors could be missed, as could a weak one to a uniform strain.", "The Debye temperature is that of a Debye spectrum with the same mean frequency, and can lie far from the usual one, which rests on the sound waves.", "The dispersion's lines are in the reciprocal axes of the conventional cell, and run from Γ up to the wave that doubles the primitive cell. A point with * is interpolated, which is least sure for the lowest branches, and can make a real mode imaginary. Only the lowest and the highest modes are listed, and … stands for the rest.", "The values leave out spin–orbit coupling."], "caution": "The crystal's structure or ground state is in some doubt; see the notes after the results.", "structure": {"origin_choice": 2, "cell": {"a": 10.168, "c": 5.194}, "sites": [["Ta", "8g", 0.0364, 0.563, 0.2357], ["Ta", "8g", 0.104, 0.2312, 0.0244], ["Ta", "8g", 0.1495, 0.6641, 0.7188], ["Si", "8g", 0.045, 0.2194, 0.5308]], "relaxed_in": "r²SCAN", "starting_structure": "a calculated one from the Materials Project"}, "values": {"has_imaginary_modes": false, "highest_frequency_cm-1": 431, "optical_frequencies_at_gamma_cm-1": [74, 75, 75, 81, 81, 81, 82, 91, 91, 96, 96, 96, 103, 103, 103, 108, 108, 108, 113, 114, 114, 114, 118, 119, 120, 124, 124, 126, 128, 130, 130, 130, 130, 132, 134, 135, 135, 138, 139, 139, 142, 147, 147, 148, 148, 148, 148, 155, 156, 157, 157, 157, 159, 161, 161, 162, 164, 165, 165, 168, 171, 171, 175, 180, 183, 184, 187, 187, 192, 351, 351, 352, 353, 354, 354, 359, 360, 408, 408, 410, 410, 410, 410, 410, 411, 418, 422, 422, 423, 424, 424, 429, 431], "frequencies_at_zone_boundary_cm-1": {"X": [43, 43, 46, 46, 72, 72, 79, 79, 83, 83, 86, 86, 92, 92, 102, 102, 103, 103, 106, 106, 108, 108, 113, 113, 118, 118, 122, 122, 124, 124, 126, 126, 129, 129, 130, 130, 132, 132, 138, 138, 138, 138, 143, 143, 147, 147, 150, 150, 150, 150, 153, 153, 153, 153, 158, 158, 159, 159, 163, 163, 168, 168, 171, 171, 176, 176, 177, 177, 184, 184, 189, 189, 350, 350, 352, 352, 356, 356, 358, 358, 408, 408, 409, 409, 411, 411, 411, 411, 420, 420, 423, 423, 423, 423, 431, 431], "M": [47, 47, 49, 49, 56, 56, 69, 69, 90, 90, 98, 98, 100, 100, 104, 104, 104, 104, 110, 110, 110, 110, 111, 111, 113, 113, 120, 120, 125, 125, 127, 127, 128, 128, 130, 130, 133, 133, 133, 133, 139, 139, 141, 141, 144, 144, 146, 146, 147, 147, 150, 150, 153, 153, 159, 159, 160, 160, 169, 169, 170, 170, 171, 171, 172, 172, 180, 180, 185, 185, 187, 187, 349, 349, 355, 355, 356, 356, 356, 356, 407, 407, 410, 410, 410, 410, 411, 411, 420, 420, 421, 421, 424, 424, 431, 431], "A": [57, 82, 87, 87, 88, 92, 92, 92, 94, 94, 95, 96, 97, 100, 100, 101, 109, 110, 110, 111, 115, 115, 116, 118, 118, 118, 119, 119, 121, 124, 126, 126, 126, 127, 134, 134, 134, 135, 136, 137, 137, 139, 141, 144, 145, 146, 146, 150, 150, 152, 153, 154, 154, 156, 156, 162, 162, 162, 163, 163, 165, 165, 166, 166, 169, 172, 174, 177, 177, 177, 177, 179, 350, 350, 350, 350, 350, 352, 354, 358, 401, 407, 407, 407, 407, 409, 410, 412, 420, 420, 420, 420, 421, 421, 425, 429], "Z": [69, 69, 84, 84, 85, 85, 91, 91, 95, 95, 100, 100, 108, 108, 108, 108, 108, 108, 110, 110, 111, 111, 115, 115, 116, 116, 121, 121, 121, 121, 127, 127, 128, 128, 132, 132, 137, 137, 140, 140, 141, 141, 142, 142, 143, 143, 145, 145, 146, 146, 152, 152, 154, 154, 155, 155, 161, 161, 167, 167, 168, 168, 169, 169, 172, 172, 175, 175, 176, 176, 182, 182, 348, 348, 352, 352, 353, 353, 355, 355, 404, 404, 406, 406, 411, 411, 411, 411, 419, 419, 420, 420, 422, 422, 427, 427], "R": [72, 72, 81, 81, 87, 87, 92, 92, 96, 96, 97, 97, 104, 104, 105, 105, 108, 108, 111, 111, 113, 113, 114, 114, 118, 118, 122, 122, 122, 122, 126, 126, 128, 128, 131, 131, 135, 135, 138, 138, 142, 142, 143, 143, 144, 144, 148, 148, 150, 150, 151, 151, 153, 153, 157, 157, 161, 161, 164, 164, 168, 168, 169, 169, 172, 172, 175, 175, 178, 178, 179, 179, 349, 349, 350, 350, 353, 353, 356, 356, 404, 404, 407, 407, 409, 409, 411, 411, 419, 419, 420, 420, 421, 421, 427, 427]}, "dispersion_cm-1": {"(ζ, 0, 0)": {"ζ = 0": [0, 0, 0, 74, 75, 75, 81, 81, 81, 82, 91, 91, 96, 96, 96, 103, 103, 103, 108, 108, 108, 113, 114, 114, "…", 422, 422, 423, 424, 424, 429, 431], "ζ = 1/4*": [22, 23, 38, 61, 67, 77, 79, 80, 84, 85, 89, 90, 90, 98, 102, "…", 423, 424, 424, 430, 431], "ζ = 1/2": [43, 43, 46, 46, 72, 72, 79, 79, 83, 83, 86, 86, 92, 92, 102, 102, 103, 103, 106, 106, 108, 108, 113, 113, 118, 118, 122, 122, 124, 124, "…", 411, 411, 411, 411, 419, 419, 423, 423, 423, 423, 431, 431]}, "(ζ, ζ, 0)": {"ζ = 0": [0, 0, 0, 74, 75, 75, 81, 81, 81, 82, 91, 91, 96, 96, 96, 103, 103, 103, 108, 108, 108, 113, 114, 114, "…", 422, 422, 423, 424, 424, 429, 431], "ζ = 1/4*": [24, 31, 57, 61, 62, 67, 72, 72, 85, 88, 89, 95, 95, 100, 101, "…", 423, 423, 424, 430, 431], "ζ = 1/2": [47, 47, 49, 49, 56, 56, 69, 69, 90, 90, 98, 98, 100, 100, 103, 103, 104, 104, 110, 110, 110, 110, 111, 111, 113, 113, 120, 120, 125, 125, "…", 411, 411, 420, 420, 421, 421, 424, 424, 431, 431]}, "(0, 0, ζ)": {"ζ = 0": [0, 0, 0, 74, 75, 75, 81, 81, 81, 82, 91, 91, 96, 96, 96, 103, 103, 103, 108, 108, 108, 113, 114, 114, "…", 422, 422, 423, 424, 424, 429, 431], "ζ = 1/4*": [43, 43, 69, 78, 78, 85, 87, 88, 90, 90, 91, 97, 97, 97, 101, 101, 104, 104, 106, 111, 113, "…", 421, 421, 422, 423, 423, 428, 429], "ζ = 1/2": [69, 69, 84, 84, 85, 85, 91, 91, 95, 95, 100, 100, 108, 108, 108, 108, 108, 108, 110, 110, 111, 111, 115, 115, 116, 116, 121, 121, 121, 121, "…", 411, 411, 411, 411, 419, 419, 420, 420, 422, 422, 427, 427]}}, "density_of_states": {"bin_width_cm-1": 25, "percent_of_modes": [0, 1, 3, 9, 18, 19, 18, 6, 0, 0, 0, 0, 0, 2, 7, 0, 15, 2]}, "mean_frequency_cm-1": 196, "mean_frequency_by_element_cm-1": {"Ta": 136, "Si": 379}, "debye_temperature_of_the_mean_frequency_K": 377, "widest_gap_cm-1": 156, "branch_groups": [{"branches": 72, "range_cm-1": [0, 192], "kinetic_energy_percent": {"Ta": 98}}, {"branches": 8, "range_cm-1": [348, 360], "kinetic_energy_percent": {"Si": 93}}, {"branches": 16, "range_cm-1": [401, 431], "kinetic_energy_percent": {"Si": 95}}], "zero_point_energy_meV_per_atom": 36.5, "vibrational_free_energy_meV_per_atom": {"50 K": 36, "100 K": 33, "200 K": 15, "298 K": -13, "600 K": -140, "1000 K": -368}, "vibrational_entropy_J_per_K_mol_atoms": {"50 K": 2.9, "100 K": 10.5, "200 K": 22.9, "298 K": 31.6, "600 K": 48.1, "1000 K": 60.7}, "isochoric_heat_capacity_J_per_K_mol_atoms": {"50 K": 6.9, "100 K": 14.7, "200 K": 20.6, "298 K": 22.7, "600 K": 24.3, "1000 K": 24.7}, "isochoric_specific_heat_at_298_K_J_per_g_K": 0.159, "mean_on_site_force_constant_N_per_m": {"Ta": 222, "Si": 246}, "rms_displacement_along_one_axis_at_298_K_Å": {"Ta": 0.058, "Si": 0.062}, "rms_displacement_along_one_axis_at_0_K_Å": {"Ta": 0.028, "Si": 0.042}, "rms_displacement_by_axis_at_298_K_Å": {"Ta": {"c": 0.057, "perpendicular to c": 0.058}, "Si": {"c": 0.061, "perpendicular to c": 0.062}}}, "ground_state": {"method": "r²SCAN", "program": "dft", "energy_above_hull_meV_per_atom": 0, "magnetic_order": "none"}, "notes_on_the_results": {"notes": ["The zone's boundary is listed only where a wave doubles the cell. The softest mode there has 96% of its kinetic energy on Ta, and moves the atoms mostly along c.", "The remaining notes are on the crystal's structure and ground state.", "Learned potentials relaxed some other structures of this formula and put them higher, and DFT didn't calculate them, so one may still be lower."]}, "run_times": {"this_property": ["r²SCAN single point, 112 runs: from 19 s (32 atoms, 96 k-points) to 3.8 min (64 atoms, 48 k-points) on 16 vCPUs, summing to 3.9 h.", "phonopy, phonon spectrum and thermal properties from given force constants (32 atoms): 2 s on 4 vCPUs (Intel Xeon).", "phonopy, phonon density of states from given force constants (32 atoms): 2 s on 4 vCPUs (Intel Xeon).", "phonopy, phonon dispersion from given force constants (32 atoms): 1 s on 4 vCPUs (Intel Xeon).", "Together these used 63 vCPU-hours."]}}